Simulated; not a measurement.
{"formula": "LaScAg2Sn2", "space_group": "P3m1", "property": "electric field gradients and quadrupole couplings", "method": {"name": "r²SCAN", "program": "dft", "known_error": "In our tests on 74 crystals, 83 quadrupole couplings of various elements lay typically 10% from the measured ones, and within 25% four times in five, though small ones can be far off."}, "notes": ["The gradients are for atoms at rest. Vzz is the tensor's principal value of largest size. A coupling is the size of eQVzz/h, for the isotope's tabulated quadrupole moment Q (Stone, IAEA, INDC(NDS)-0833, 2021). A site's number counts its element's sites in the structure's order.", "Spin–orbit coupling is left out, which can move the gradients at and beside Sn. In our tests it moved some heavy elements' by next to nothing, and Bi's in Bi₂Se₃ by over half."], "values": {"sites": {"La": {"Vzz_1e21_V_per_m2": -2.4, "asymmetry": 0.0, "isotope": "139La", "quadrupole_coupling_size_MHz": 12.0, "highest_NQR_line_MHz": 2.56}, "Sc": {"Vzz_1e21_V_per_m2": -0.63, "asymmetry": 0.0, "Vzz_axis": "along c", "isotope": "45Sc", "quadrupole_coupling_size_MHz": 3.36, "highest_NQR_line_MHz": 0.719}, "Ag1": {"Vzz_1e21_V_per_m2": 1.11, "asymmetry": 0.0}, "Ag2": {"Vzz_1e21_V_per_m2": 11.1, "asymmetry": 0.0}, "Sn1": {"Vzz_1e21_V_per_m2": 1.57, "asymmetry": 0.0}, "Sn2": {"Vzz_1e21_V_per_m2": 4.59, "asymmetry": 0.0}}}, "structure": {"cell": {"a": 4.686, "c": 7.623}, "sites": [["La", "1a", 0, 0, 0], ["Sc", "1a", 0, 0, 0.4952], ["Ag", "1b", "1/3", "2/3", 0.3303], ["Ag", "1c", "2/3", "1/3", 0.7398], ["Sn", "1b", "1/3", "2/3", 0.706], ["Sn", "1c", "2/3", "1/3", 0.2406]], "relaxed_in": "r²SCAN", "starting_structure": "a calculated one from the Open Quantum Materials Database"}, "ground_state": {"method": "r²SCAN", "program": "dft", "energy_above_hull_meV_per_atom": 6, "magnetic_order": "none"}, "notes_on_the_results": {"notes": ["At La, Ag1, Ag2, Sn1 and Sn2, a coarser mesh of k-points may change the gradient by up to a quarter, or by 0.04 × 10²¹ V/m² where it is small."]}, "run_times": {"this_property": ["r²SCAN single point with electric field gradients (6 atoms, 3,300 k-points): 23 s on 16 vCPUs (AMD EPYC).", "r²SCAN single point with electric field gradients (6 atoms, 1,728 k-points): 48 s on 4 vCPUs (AMD EPYC).", "Together these used 9.3 vCPU-minutes."]}}